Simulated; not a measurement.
{"formula": "Pd4Cu2Zn3", "space_group": "P-3m1", "property": "optical response and colour of a metal", "method": {"name": "r²SCAN", "program": "dft", "known_error": "In our tests on 21 metals, its reflectance near 633 nm missed the measured one by 4 percentage points in the median, but by 19 to 28 in copper, TiN and AuAl₂, and in an earlier test by 38 in VN."}, "notes": ["The spectrum is that of independent particles, without local fields or spin–orbit coupling. The free electrons' damping isn't calculated, but taken as 0.1 eV. The transitions between bands are smeared by 0.1 eV, and their lifetimes, which would smooth peaks and dips, are left out.", "A reflectance is a flat surface's at normal incidence, and the colour is that of its mirror reflection in daylight. They and ε are means over polarisations. The film is free-standing and has that mean ε, and the sunlight is AM1.5G. The sphere is far smaller than the wavelength, and a value for a range is a mean over photon energy.", "r²SCAN puts the filled d bands of Cu too high, so any transitions from them begin too low, in a true metal by some tenths of an eV.", "The lowest plasmon is taken as the first energy at which ε₁ rises through zero with an ε₂ under 2, or under 5 if that zero is sharp."], "structure": {"cell": {"a": 4.232, "c": 7.875}, "sites": [["Pd", "2c", 0, 0, 0.3262], ["Pd", "2d", "1/3", "2/3", 0.1076], ["Cu", "2d", "1/3", "2/3", 0.7725], ["Zn", "1a", 0, 0, 0], ["Zn", "2d", "1/3", "2/3", 0.4423]], "relaxed_in": "r²SCAN", "starting_structure": "a calculated one from the Alexandria database"}, "values": {"unscreened_plasma_energy_of_free_electrons_eV": 6.04, "least_unscreened_plasma_energy_over_polarisations_eV": 5.02, "polarisation_of_plasmon_and_onset": "across c", "lowest_plasmon_eV": null, "interband_onset_eV": null, "reflectance_percent": {"450 nm": 57, "550 nm": 63, "633 nm": 68, "650 nm": 69}, "permittivity_at_633_nm": {"ε1": -12, "ε2": 15}, "interband_ε2": {"0.5 eV": 56, "0.75 eV": 27, "1 eV": 25, "1.25 eV": 29, "1.5 eV": 24, "2 eV": 14, "3 eV": 7.9, "5 eV": 5.2}, "plasmonic_quality_−ε1/ε2_at_633_nm": 0.77, "colour_CIELAB": {"L*": 83, "a*": 1, "b*": 6, "C*": 6}, "sunlight_absorbed_by_an_opaque_piece_percent": 31, "daylight_through_a_10_nm_film_percent": 30, "width_of_hyperbolic_range_eV": 0.0, "absorption_of_a_small_sphere_in_water_um2_per_um3": {"400 to 700 nm": 23, "700 to 1350 nm": 4.3}, "mean_interband_ε2_from_800_to_2500_nm": 30}, "ground_state": {"method": "r²SCAN", "program": "dft", "energy_above_hull_meV_per_atom": 78, "magnetic_order": "none"}, "notes_on_the_results": {"notes": ["The free electrons' plasma energy is 6.04 eV (6.5 across c and 5.0 along c). The plasmon is given for light polarised across c, where the crystal conducts best. That polarisation's ε₁ first rises through zero at 6.11 eV, but with an ε₂ of 4.2 that is too damped to count as a plasmon. With such a loss a zero counts only if its width is under a fifth of its energy, and this one's width is more than that energy. That polarisation has no plasmon up to 24 eV.", "For light polarised across c, the ε₂ of the transitions between bands is already over 1 at 0.3 eV, the lowest energy that is looked at, so no onset is given.", "At 633 nm, depending on the polarisation, it reflects 67% across c and 69% along c, a contrast of 2 points.", "The absorption of a small sphere of it in water has no strong, clear peak between 0.5 and 5 eV, but rises to 75 μm² per μm³ by 5 eV. The sphere's plasmon needs ε₁ near −3.5 and a small ε₂.", "From 6.75 eV to 7.04 eV, ε₁ is negative for one polarisation and positive for another, and that is the widest of several such stretches. But to count as hyperbolic it has to be larger in size than ε₂ in both, and no such range is 0.05 eV wide. Within that stretch it comes nearest at 6.89 eV, where ε is 0.11 + 3.7i across c and −0.12 + 3.8i along c."]}, "run_times": {"this_property": ["r²SCAN single point with independent-particle optics (9 atoms, 576 k-points, 134 bands, k·p interpolation between the k-points): 76 s on 4 vCPUs (AMD EPYC)."]}}